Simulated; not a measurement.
{"formula": "Zr4ON3", "space_group": "Cmmm", "property": "plasma frequency and Fermi velocity", "method": {"name": "r²SCAN", "program": "The DFT code and BoltzTraP2 26.3.1", "known_error": "In our tests on 28 metals, its plasma frequencies missed the measured ones by 13% in the median and were mostly too high, most of all in the magnets Fe and FeSn, at 1.7 and 2.6 times the measured."}, "notes": ["BoltzTraP2 interpolated the bands from 848 irreducible k-points. The sums over the Fermi surface are at 300 K, without spin–orbit coupling. The plasma frequency is Drude's, unscreened. All electrons are taken to have one mean free path λ, which isn't calculated. Correlations that make electrons heavier are left out."], "values": {"plasma_frequency_eV": 5.91, "rms_fermi_velocity_1e5_m_per_s": 6.95, "resistivity_times_mean_free_path_1e-16_ohm_m2": 10.4, "lowest_plasma_frequency_eV": 4.77, "highest_plasma_frequency_eV": 7.0, "resistivity_times_mean_free_path_along_best_axis_1e-16_ohm_m2": 7.94, "resistivity_times_mean_free_path_along_worst_axis_1e-16_ohm_m2": 14.5}, "structure": {"cell": {"a": 6.481, "b": 9.189, "c": 3.252}, "sites": [["Zr", "4g", 0.2345, 0, 0], ["Zr", "4j", 0, 0.2413, 0.5], ["O", "2c", 0.5, 0, 0.5], ["N", "2d", 0, 0, 0.5], ["N", "4e", 0.25, 0.25, 0]], "relaxed_in": "r²SCAN", "starting_structure": "a calculated one from the Alexandria database"}, "ground_state": {"method": "r²SCAN", "program": "dft", "energy_above_hull_meV_per_atom": 78, "magnetic_order": "none"}, "notes_on_the_results": {"notes": ["The plasma frequency is 7.00 eV along c, 5.74 along b and 4.77 along a, with a root mean square of 5.91. On their own k-mesh, these sums have 0.33 states per eV and atom at the Fermi level.", "The resistivity times λ is 7.94 × 10⁻¹⁶ Ω m² along c, 10.7 along b and 14.5 along a, with a harmonic mean of 10.4."]}, "run_times": {"this_property": ["r²SCAN single point with band energies (8 atoms, 432 k-points, bands at 128 k-points): 12 s on 4 vCPUs (AMD EPYC).", "r²SCAN single point with band energies, 4 runs (8 atoms, 432 k-points): from 8 s (bands at 320 k-points) to 11 s (bands at 336 k-points) on 16 vCPUs (AMD EPYC), summing to 38 s.", "BoltzTraP2, band interpolation and Boltzmann transport, 3 runs (8 atoms, 5 bands): from 10 s (128 irreducible k-points) to 12 s (848 irreducible k-points) on 4 vCPUs (AMD EPYC), summing to 33 s.", "Together these used 13 vCPU-minutes."]}}